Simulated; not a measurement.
{"formula": "MgSiF6", "space_group": "R-3", "property": "Seebeck coefficient against doping and temperature", "of": {"carriers": "electrons"}, "method": {"name": "Boltzmann equation at a constant relaxation time, on r²SCAN's bands with spin–orbit coupling", "program": "The DFT code and BoltzTraP2 26.3.1", "known_error": "In our only tests with gaps over 1 eV in r²SCAN, on three oxides and TiCoSb, whose gaps reach 2.2 eV, it fell short of all 14 measured coefficients, typically by a third."}, "notes": ["BoltzTraP2 interpolated the bands from 128 k-points that symmetry leaves distinct, and misses further points near the edges by about 1 meV.", "Each mass is that of one parabolic band with as many electrons and the same conductivity or Seebeck coefficient.", "The values without an axis are for grains of all orientations side by side.", "While one sign of carrier conducts, the coefficient depends on how the relaxation time changes with energy, and not on its length. The second set of values has scattering in proportion to the density of states, which in doped crystals missed measurements by more, nearly always falling short, and sometimes had the wrong sign.", "The highest power factor is sought among the dopings of 10¹⁷ to 10²¹ per cm³ that give the coefficient the carriers' own sign, and leave the Fermi level within 0.5 eV of the gap.", "Doping only moves the Fermi level in the static crystal's bands, which is crude at 10²¹ per cm³. Phonon drag and polarons are left out, and whether the crystal can be so doped or so heated isn't calculated.", "The remaining notes are on the crystal's structure and ground state.", "The gap of a halide in r²SCAN is typically 25 to 35% too narrow, by our tests."], "caution": "Some of these results are doubtful; see the notes after them.", "values": {"net_doping_per_cm3": [1e+18, 1e+19, 1e+20, 1e+21], "seebeck_coefficient_microvolt_per_K": {"300 K": [-420, -228, -76, null], "600 K": [-510, -314, -136, null], "900 K": [-563, -366, -179, null]}, "seebeck_coefficient_with_scattering_by_density_of_states_microvolt_per_K": {"300 K": [-372, -185, -52, null], "600 K": [-463, -269, -100, null], "900 K": [-516, -319, -139, null]}, "seebeck_coefficient_by_axis_microvolt_per_K": {"a": {"300 K": [-420, -228, -76, null], "600 K": [-510, -314, -136, null], "900 K": [-563, -366, -179, null]}, "c": {"300 K": [-420, -228, -76, null], "600 K": [-510, -314, -136, null], "900 K": [-563, -366, -179, null]}}, "conductivity_over_relaxation_time_1e18_per_ohm_m_s": {"300 K": [0.049, 0.49, 4.8, null], "600 K": [0.049, 0.49, 4.8, null], "900 K": [0.048, 0.48, 4.7, null]}, "conductivity_over_relaxation_time_by_axis_1e18_per_ohm_m_s": {"a": {"300 K": [0.049, 0.49, 4.8, null], "600 K": [0.049, 0.48, 4.8, null], "900 K": [0.048, 0.48, 4.7, null]}, "c": {"300 K": [0.05, 0.5, 4.9, null], "600 K": [0.049, 0.49, 4.8, null], "900 K": [0.048, 0.48, 4.8, null]}}, "fermi_level_above_the_conduction_band_bottom_eV": {"300 K": [-0.06, 0.01, 0.13, null], "600 K": [-0.18, -0.05, 0.12, null], "900 K": [-0.31, -0.13, 0.09, null]}, "conductivity_mass_in_electron_masses": {"300 K": [0.57, 0.57, 0.58, null], "600 K": [0.58, 0.58, 0.59, null], "900 K": [0.59, 0.59, 0.59, null]}, "seebeck_mass_in_electron_masses": {"300 K": [0.57, 0.57, 0.57, null], "600 K": [0.57, 0.57, 0.57, null], "900 K": [0.57, 0.57, 0.57, null]}, "highest_power_factor_over_relaxation_time_1e10_W_per_m_K2_s": {"300 K": 3.2, "600 K": 8.8, "900 K": 16}, "doping_at_that_power_factor_per_cm3": {"300 K": 4e+19, "600 K": 1e+20, "900 K": 2e+20}, "seebeck_coefficient_at_that_power_factor_microvolt_per_K": {"300 K": -130, "600 K": -131, "900 K": -131}, "gap_of_these_bands_eV": 8.94}, "structure": {"cell": {"a": 4.945, "c": 12.714}, "sites": [["Mg", "3a", 0, 0, 0], ["Si", "3b", 0, 0, 0.5], ["F", "18f", 0.0287, 0.4235, 0.2434]], "relaxed_in": "r²SCAN", "starting_structure": "a calculated one, made by putting other elements into a structure from the Materials Project or the Crystallography Open Database and relaxing it with the learned potential PET-OMat"}, "ground_state": {"method": "r²SCAN", "program": "dft", "energy_above_hull_meV_per_atom": 0, "magnetic_order": "none"}, "notes_on_the_results": {"notes": ["The bands have a gap of 8.94 eV, against a gap of 8.95 eV without spin–orbit coupling.", "Within 0.3 eV of their bottom, the conduction bands have minima at Γ (one valley).", "A null Seebeck coefficient at one doping is where the Fermi level would lie over 0.5 eV beyond the gap, which wasn't calculated."]}, "run_times": {"this_property": ["r²SCAN+SOC single point with band energies, 3 runs (8 atoms, 100 k-points): from 7 s (bands at 27 k-points) to 10 s (bands at 74 k-points) on 16 vCPUs (Intel Xeon), summing to 26 s.", "BoltzTraP2, band interpolation and Boltzmann transport (8 atoms, 10 bands, 128 irreducible k-points): 10 s on 4 vCPUs (AMD EPYC).", "BoltzTraP2, band interpolation and search for valleys (8 atoms, 10 bands, 128 irreducible k-points): 4 s on 4 vCPUs (AMD EPYC).", "Together these used 7.9 vCPU-minutes."]}}